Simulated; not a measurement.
{"formula": "LaNi2B2C", "space_group": "I4/mmm", "property": "vacancy", "of": {"defect": "La vacancy", "charge": 0}, "method": {"name": "r²SCAN supercell, relaxed in a fixed cell", "program": "dft", "known_error": "In 25 pure metals the vacancy's energy was 0.3 eV from the measured one on average and up to 1.1 eV off; no alloy or metallic compound was checked, and of magnetic compounds only two oxides, whose O vacancies were 0.3 and 0.9 eV too high."}, "notes": ["It is in a supercell of 54 atoms that repeats every 9.4 Å.", "In the compound the chemical potential of La is at most its element's, and wherever it is lower, the vacancy costs less by as much."], "structure": {"cell": {"a": 3.779, "c": 9.775}, "sites": [["La", "2a", 0, 0, 0], ["Ni", "4d", 0, 0.5, 0.25], ["B", "4e", 0, 0, 0.3475], ["C", "2b", 0, 0, 0.5]], "relaxed_in": "r²SCAN", "starting_structure": "a calculated one from the Materials Project"}, "values": {"formation_energy_with_its_atom_put_in_its_element_eV": 4.48, "the_same_with_no_atom_moved_eV": 4.71, "element_as": "double hcp La (space group P6_3/mmc)", "change_of_net_moment_muB": 0.0}, "ground_state": {"method": "r²SCAN", "program": "dft", "energy_above_hull_meV_per_atom": 3, "magnetic_order": "none"}, "notes_on_the_results": {"notes": ["Relaxing moves the nearest atoms: 4 C by 0.02 Å inwards; 8 B by under 0.01 Å; 8 Ni by 0.06 Å inwards.", "A learned potential (PET-OMat) gave DFT its first guess, and found no other low minimum by pushing the atoms around this vacancy."]}, "run_times": {"this_property": ["The learned potential PET-OMat, relaxations of a supercell with a vacancy (53 atoms, 1 defect position): 46 s on 16 vCPUs (AMD EPYC).", "r²SCAN relaxation in a fixed cell, 2 runs (3×3×3 k-mesh, 4 steps): 15 s (53 atoms) and 15 s (54 atoms) on 16 vCPUs (AMD EPYC).", "r²SCAN single point, 3 runs (53 atoms): from 20 s (3×3×3 k-mesh, spin-polarised) to 35 s (6×6×6 k-mesh) on 16 vCPUs (AMD EPYC), summing to 77 s.", "r²SCAN single point, 3 runs: from 6 s (6 atoms, 243 k-points) to 27 s (53 atoms, 3×3×3 k-mesh) on 4 vCPUs (AMD EPYC), summing to 44 s.", "Together these used 44 vCPU-minutes.", "Its runs, timed or not, include those on the perfect crystal, but not any shared ones behind its element's energy."]}}